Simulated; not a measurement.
{"formula": "Ta2Si2O8(SO4)", "space_group": "Cc", "property": "spin–orbit splittings at the band edges", "method": {"name": "r²SCAN with spin–orbit coupling", "program": "dft", "known_error": "In our tests on 11 semiconductors with no atom heavier than tellurium, r²SCAN's split-off energies were typically 5% under the measured ones (in Carrier and Wei, arXiv:cond-mat/0403409), while its gaps are usually too narrow, and its spin splittings have had only one test against measurement (Sakano et al., arXiv:1205.3005)."}, "notes": ["The bands, and so the gap, were made self-consistent with spin–orbit coupling, with no atom moved.", "Coordinates of k are in the reciprocal axes of the conventional cell.", "The remaining notes are on the crystal's structure and ground state.", "In a wide-gap oxide of Ti, V, Nb, Ta, Mo or W, the gap in r²SCAN is typically 0 to 15% below the measured edge of absorption, by our tests.", "With spin–orbit coupling a gap in r²SCAN is usually too narrow, so it needn't be nearer the real one than the gap without."], "structure": {"cell": {"a": 15.295, "b": 8.789, "c": 9.108, "beta": 125.2}, "sites": [["Ta", "4a", 0, 0.2338, 0], ["Ta", "4a", 0.2235, 0.2521, 0.661], ["Si", "4a", 0.1112, 0.0331, 0.8299], ["Si", "4a", 0.2488, 0.3907, 0.3332], ["S", "4a", 0.4671, 0.1056, 0.8317], ["O", "4a", 0.0338, 0.1404, 0.8558], ["O", "4a", 0.0303, 0.0684, 0.1513], ["O", "4a", 0.0641, 0.3307, 0.4928], ["O", "4a", 0.137, 0.326, 0.1612], ["O", "4a", 0.1807, 0.0779, 0.4996], ["O", "4a", 0.183, 0.139, 0.795], ["O", "4a", 0.2527, 0.3625, 0.5123], ["O", "4a", 0.2539, 0.4286, 0.8042], ["O", "4a", 0.3489, 0.3037, 0.3547], ["O", "4a", 0.3766, 0.1807, 0.8228], ["O", "4a", 0.4591, 0.0581, 0.3514], ["O", "4a", 0.4605, 0.1338, 0.6683]], "relaxed_in": "r²SCAN", "starting_structure": "a calculated one from the Materials Project"}, "values": {"r²SCAN_gap_without_the_coupling_eV": 4.41, "r²SCAN_gap_with_the_coupling_eV": 4.31, "valence_top_at": "zone-boundary point k = (1, 0, 0)", "conduction_bottom_at": "near k = (0.33, 0, −0.25)", "valence_spin_splitting_meV": 0, "valence_spin_splitting_coefficient_α_eV_Å": "under 0.05", "conduction_spin_splitting_meV": 75}, "ground_state": {"method": "r²SCAN", "program": "dft", "energy_above_hull_meV_per_atom": 0, "magnetic_order": "none"}, "notes_on_the_results": {"notes": ["Without the coupling, neither edge is a threefold level that lies clear of the other bands, so no split-off energy is given.", "Spins at the valence edge: the band's two branches lie within 1 meV of each other. Near the zone-boundary point k = (1, 0, 0) they have no splitting that is linear in k, or one with a coefficient under 0.05 eV Å. The fit gives about 0.010, which is too small to be resolved here.", "Spins at the conduction edge: the band's two branches lie 75 meV apart. The edge lies 0.178 Å⁻¹ from Γ, where time reversal makes them meet, and 38 meV lower than the band there. The mean of the two branches is lower at the edge too, and without the coupling the edge already lies 0.20 Å⁻¹ from Γ. So it has been moved by something besides the splitting, and no linear coefficient describes it. Close to Γ the band's branches part by 2αk, with α of 0.29 eV Å along [2 0 −3], 0.17 along [0 1 0], and next to nothing at right angles to both, which doesn't count as the edge's."]}, "run_times": {"this_property": ["r²SCAN+SOC single point with band energies (34 atoms, 3×3×3 k-mesh, with a search for the band edges over many further k-points): 2.9 min on 16 vCPUs (AMD EPYC)."]}}